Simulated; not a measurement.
{"material": "amorphous SiO₂/largely crystalline HfO₂ with an oxide layer of 75% Nb and 25% Te", "family": "dipole layers between amorphous silica and largely crystalline hafnia", "design": {"dopant": "Te", "codopant": "Nb", "share": 75}, "added_cations_1e14_per_cm2": {"Nb": 5.44, "Te": 1.81}, "method": "Learned potentials made this structure. NEP89 quenched the two films, and PET-MAD relaxed them, and then, with every mass set to 25 u, melted the middle of the stack at 5000 K, held it at 3200 K for 4.5 ps, cooled it to 1400 K in 9 ps and then to 100 K, and relaxed it. r²SCAN at 500 eV (PAW, Γ point, dipole correction) then relaxed it for up to 12 steps, towards 0.12 eV/Å. Atoms tagged 0 stayed where the potentials put them, and those tagged 2 moved as one body. The undoped stacks' and crystalline oxides' values were calculated beforehand in the DFT code, with the same PAW files. A threshold shift is the vacuum step of a blank, which is the same stack with a layer of HfO₂, less this stack's.", "check_against_measurements": "This method missed its check: for six elements, differences between mean shifts were 0.32 V off, where 0.25 was allowed and predicting no change gives 0.44. That supports a large change's direction, and not its size. The other quantities are unchecked. No measured shift was compared for Nb. No measured shift was compared for Te.", "limits": "There is no silicon channel, gate metal or fixed charge, and the layer was put at the interface by hand. The potentials have no explicit long-range electrostatics. PET-MAD's energies favour large dipoles more than r²SCAN's do, so it probably exaggerates differences between layers. The slab's free faces can set its gap. The melt's height is fixed by an assumed volume for each oxide, which the added thickness mostly repeats.", "note": "This is one small glass. Its step scatters from glass to glass by 0.6 to 1.2 V, depending on the layer, so only the mean of many is a prediction. A state's shares are as the DFT code divides it among the atoms, and another division would give other shares.", "zero_of_the_shifts": "The blank only adds HfO₂ to HfO₂, which should shift nothing, yet its vacuum step lies 0.26 ± 0.05 V from that of the stack with no layer, for an unknown cause. So the zero of these shifts is unsure by about that much, and those from the blank were mostly more negative than the measured ones.", "threshold_shift_of_all_cells_V": {"mean": -0.487, "standard_error": 0.064, "cells": 126, "mean_from_the_stack_with_no_layer": -0.21}, "r2SCAN": {"vacuum_step_hafnia_less_silica_eV": -1.295, "slab_gap_eV": 3.401, "highest_filled_state_shares": {"Si": 0.0, "O": 0.95, "Hf": 0.03, "Nb": 0.01, "Te": 0.0}, "lowest_empty_state_shares": {"Si": 0.0, "O": 0.31, "Hf": 0.05, "Nb": 0.64, "Te": 0.01}, "threshold_shift_V": -0.321, "largest_force_left_eV_per_angstrom": 0.115, "dopants": {"Nb": {"effective_coordination_number": 4.91, "oxygen_bond_angstrom": 1.928, "share_of_its_oxygens_on_Si": 0.15, "share_of_its_oxygens_on_Hf": 0.62}, "Te": {"effective_coordination_number": 3.54, "oxygen_bond_angstrom": 1.952, "share_of_its_oxygens_on_Si": 0.29, "share_of_its_oxygens_on_Hf": 0.29}}, "Si_O_Si_bridges": 45, "oxygens_on_one_Si": 6, "O_O_bonds": 0}, "structure_from_the_learned_potentials": {"cell_angstrom": [10.5, 10.5, 30.0], "elements": "Si O Si O O O O O O Si O O O O Si Si O Si O Si O O O O Si O Si Si O O Si O O Si Si Si O O O Si O Si O O O Si Si Si Si O O O O O O O O O O O Si Si O O Si O O Si O O O O Hf O O O O O O O O O O O Hf Hf Hf O Hf O O O O O Hf Hf O O Hf O Hf O O O Hf O O O O Hf Hf O O Hf O O O O Hf Hf O O Hf Hf O O Hf O O Hf O O O Hf Hf O O O Hf O Hf O Hf O O O O O Nb Nb O O Te O Nb O O O O Te O O O Nb O O O O O Nb Nb", "tags": "111010101100101011100001100001100000100110101101111001101110001000011100111121222112111212221112212122221211222122212111211211122111122112212222111111111111111111111111111", "positions_angstrom": [[4.676, 9.724, 11.085], [10.455, 0.934, 10.444], [2.021, 8.696, 12.547], [9.895, 1.526, 6.265], [3.951, 1.901, 12.625], [2.95, 8.216, 5.543], [8.282, 3.76, 17.288], [3.954, 6.67, 8.968], [8.932, 3.753, 12.154], [9.249, 2.867, 13.496], [7.539, 0.433, 5.496], [5.524, 9.154, 5.468], [1.483, 7.404, 11.755], [8.316, 4.594, 7.908], [7.505, 9.68, 11.6], [4.426, 3.384, 8.791], [10.461, 7.86, 18.6], [7.011, 5.234, 8.74], [2.094, 2.287, 10.569], [0.412, 2.685, 6.808], [1.203, 8.597, 7.454], [1.874, 0.763, 8.432], [1.94, 2.366, 6.391], [6.426, 6.784, 8.43], [6.841, 7.182, 13.215], [10.326, 4.081, 6.243], [7.068, 9.426, 5.938], [8.041, 10.284, 8.538], [0.317, 2.795, 8.437], [5.283, 8.604, 10.094], [10.294, 0.492, 12.02], [9.375, 7.399, 7.488], [2.1, 6.208, 7.037], [9.219, 7.242, 5.871], [4.06, 9.236, 6.197], [2.875, 1.327, 7.242], [10.353, 1.761, 13.017], [3.12, 4.274, 8.462], [8.546, 5.795, 5.546], [8.454, 5.198, 11.597], [5.995, 10.239, 11.971], [1.636, 7.568, 6.264], [7.458, 8.147, 12.048], [5.764, 4.244, 8.437], [7.494, 5.14, 10.288], [3.61, 1.927, 11.054], [8.265, 1.59, 6.373], [5.092, 7.768, 8.718], [0.545, 6.811, 10.6], [4.559, 3.061, 10.364], [7.647, 10.001, 10.033], [0.289, 7.352, 5.338], [3.415, 0.221, 6.198], [9.803, 6.011, 11.232], [3.472, 9.157, 11.975], [9.588, 9.929, 8.202], [7.557, 5.785, 12.817], [4.074, 0.521, 10.35], [8.794, 10.381, 12.257], [7.849, 1.303, 7.952], [10.303, 8.498, 8.252], [2.657, 5.803, 8.512], [1.446, 5.93, 9.587], [7.112, 9.356, 7.57], [8.732, 4.411, 6.364], [4.313, 8.902, 7.748], [8.168, 8.371, 5.336], [1.021, 1.708, 9.475], [0.95, 9.923, 12.425], [10.45, 8.089, 9.794], [4.19, 2.051, 7.888], [7.878, 3.098, 5.872], [4.253, 9.919, 19.334], [5.952, 0.765, 19.023], [0.743, 8.51, 20.813], [9.5, 0.305, 19.12], [0.763, 4.239, 24.662], [4.247, 3.303, 20.781], [4.264, 4.239, 24.663], [0.764, 9.488, 24.663], [9.516, 1.83, 22.653], [2.475, 0.81, 18.972], [2.592, 8.704, 18.971], [7.764, 9.487, 24.662], [7.57, 9.99, 19.129], [2.76, 2.24, 17.288], [6.012, 7.323, 20.494], [4.266, 9.487, 24.663], [2.52, 7.352, 20.559], [6.015, 9.805, 22.843], [6.013, 1.832, 22.654], [9.516, 9.804, 22.842], [8.023, 9.313, 17.229], [7.708, 0.722, 20.951], [0.811, 4.621, 19.405], [2.514, 8.337, 24.234], [4.261, 7.047, 24.6], [7.416, 7.671, 14.667], [9.515, 3.088, 24.236], [7.902, 3.191, 20.309], [4.265, 5.672, 23.133], [7.767, 4.238, 24.664], [7.767, 7.046, 24.603], [4.266, 1.798, 24.61], [9.563, 7.15, 20.51], [2.514, 4.556, 22.844], [4.257, 8.496, 20.842], [2.352, 8.233, 14.048], [9.516, 4.552, 22.84], [6.015, 3.087, 24.236], [9.516, 8.336, 24.234], [10.231, 2.929, 18.736], [0.765, 7.046, 24.607], [4.266, 0.425, 23.137], [2.509, 7.083, 22.649], [4.281, 5.937, 20.982], [0.766, 1.797, 24.609], [0.831, 5.973, 21.014], [7.565, 4.772, 18.893], [0.831, 9.872, 19.278], [2.516, 1.835, 22.655], [4.217, 0.709, 20.96], [9.573, 1.979, 20.437], [2.515, 3.089, 24.238], [0.83, 0.683, 20.955], [7.828, 6.416, 17.466], [2.464, 2.062, 20.634], [6.016, 4.555, 22.845], [6.016, 7.08, 22.651], [6.093, 2.137, 20.499], [7.624, 5.994, 20.939], [0.763, 3.234, 20.947], [5.834, 3.516, 18.952], [7.766, 0.422, 23.136], [0.764, 5.674, 23.133], [4.666, 9.074, 15.3], [5.749, 5.934, 19.0], [7.765, 1.796, 24.605], [0.766, 0.425, 23.136], [0.569, 4.96, 17.25], [7.767, 5.672, 23.134], [9.518, 7.08, 22.651], [6.015, 8.337, 24.233], [2.516, 9.808, 22.846], [5.675, 0.991, 14.567], [10.094, 7.52, 15.805], [0.959, 2.177, 16.574], [5.872, 8.743, 18.963], [4.257, 4.437, 15.373], [1.035, 7.903, 16.983], [7.86, 2.164, 13.963], [2.718, 7.302, 16.47], [6.061, 2.256, 13.153], [5.231, 7.179, 13.339], [10.073, 3.525, 16.718], [3.491, 2.505, 15.366], [2.514, 3.359, 19.038], [3.904, 0.521, 16.921], [5.626, 3.79, 14.172], [3.885, 0.418, 15.008], [2.584, 5.848, 19.14], [1.042, 9.689, 17.08], [7.961, 8.436, 20.348], [4.248, 4.657, 19.355], [9.468, 5.475, 19.37], [9.818, 3.66, 14.789], [3.888, 4.106, 17.27], [5.102, 6.098, 15.82], [3.076, 5.427, 14.457], [3.958, 7.388, 14.888], [8.269, 7.726, 16.342]]}, "structure_after_r2SCAN": {"cell_angstrom": [10.5, 10.5, 30.0], "elements": "Si O Si O O O O O O Si O O O O Si Si O Si O Si O O O O Si O Si Si O O Si O O Si Si Si O O O Si O Si O O O Si Si Si Si O O O O O O O O O O O Si Si O O Si O O Si O O O O Hf O O O O O O O O O O O Hf Hf Hf O Hf O O O O O Hf Hf O O Hf O Hf O O O Hf O O O O Hf Hf O O Hf O O O O Hf Hf O O Hf Hf O O Hf O O Hf O O O Hf Hf O O O Hf O Hf O Hf O O O O O Nb Nb O O Te O Nb O O O O Te O O O Nb O O O O O Nb Nb", "tags": "111010101100101011100001100001100000100110101101111001101110001000011100111121222112111212221112212122221211222122212111211211122111122112212222111111111111111111111111111", "positions_angstrom": [[4.713, 9.71, 11.057], [10.447, 0.927, 10.418], [2.037, 8.714, 12.51], [9.895, 1.526, 6.265], [3.997, 1.87, 12.61], [2.95, 8.216, 5.543], [8.306, 4.044, 17.124], [3.954, 6.67, 8.968], [8.862, 3.706, 12.064], [9.261, 2.883, 13.422], [7.539, 0.433, 5.496], [5.524, 9.154, 5.468], [1.459, 7.406, 11.775], [8.316, 4.594, 7.908], [7.53, 9.663, 11.58], [4.426, 3.384, 8.791], [10.505, 8.075, 18.417], [7.005, 5.241, 8.723], [2.112, 2.246, 10.575], [0.412, 2.685, 6.808], [1.203, 8.597, 7.454], [1.874, 0.763, 8.432], [1.94, 2.366, 6.391], [6.419, 6.78, 8.376], [6.892, 7.212, 13.144], [10.326, 4.081, 6.243], [7.068, 9.426, 5.938], [8.041, 10.284, 8.538], [0.317, 2.795, 8.437], [5.324, 8.596, 10.065], [10.306, 0.491, 11.993], [9.375, 7.399, 7.488], [2.1, 6.208, 7.037], [9.219, 7.242, 5.871], [4.06, 9.236, 6.197], [2.875, 1.327, 7.242], [10.37, 1.779, 12.966], [3.12, 4.274, 8.462], [8.546, 5.795, 5.546], [8.448, 5.195, 11.569], [6.015, 10.172, 11.997], [1.636, 7.568, 6.264], [7.519, 8.104, 11.924], [5.764, 4.244, 8.437], [7.479, 5.194, 10.272], [3.641, 1.911, 11.045], [8.265, 1.59, 6.373], [5.095, 7.76, 8.7], [0.544, 6.805, 10.604], [4.559, 3.07, 10.364], [7.638, 10.056, 10.033], [0.289, 7.352, 5.338], [3.415, 0.221, 6.198], [9.826, 5.967, 11.229], [3.466, 9.14, 11.879], [9.588, 9.929, 8.202], [7.597, 5.79, 12.821], [4.154, 0.529, 10.325], [8.82, 10.352, 12.253], [7.849, 1.303, 7.952], [10.303, 8.498, 8.252], [2.657, 5.803, 8.512], [1.456, 5.938, 9.592], [7.112, 9.356, 7.57], [8.732, 4.411, 6.364], [4.313, 8.902, 7.748], [8.168, 8.371, 5.336], [1.025, 1.707, 9.472], [0.979, 9.947, 12.396], [10.44, 8.077, 9.794], [4.19, 2.051, 7.888], [7.878, 3.098, 5.872], [4.28, 10.159, 19.127], [5.99, 1.023, 18.846], [0.757, 8.766, 20.631], [9.531, 0.539, 18.94], [0.781, 4.506, 24.48], [4.256, 3.557, 20.613], [4.282, 4.506, 24.48], [0.782, 9.755, 24.48], [9.534, 2.096, 22.471], [2.471, 1.03, 18.813], [2.609, 8.927, 18.793], [7.782, 9.754, 24.48], [7.597, 10.242, 18.929], [2.785, 2.404, 17.152], [6.033, 7.58, 20.297], [4.283, 9.754, 24.48], [2.542, 7.592, 20.374], [6.033, 10.072, 22.66], [6.031, 2.098, 22.471], [9.533, 10.071, 22.66], [8.082, 9.594, 17.035], [7.74, 0.978, 20.769], [0.832, 4.862, 19.236], [2.531, 8.604, 24.051], [4.279, 7.314, 24.418], [7.467, 7.814, 14.55], [9.533, 3.355, 24.053], [7.929, 3.442, 20.136], [4.283, 5.939, 22.95], [7.784, 4.505, 24.481], [7.785, 7.313, 24.421], [4.284, 2.064, 24.427], [9.583, 7.399, 20.327], [2.532, 4.823, 22.662], [4.283, 8.737, 20.642], [2.407, 8.317, 14.02], [9.533, 4.819, 22.658], [6.033, 3.354, 24.054], [9.533, 8.603, 24.052], [10.236, 3.155, 18.563], [0.782, 7.313, 24.424], [4.284, 0.692, 22.955], [2.527, 7.35, 22.467], [4.296, 6.179, 20.804], [0.783, 2.064, 24.426], [0.858, 6.231, 20.831], [7.586, 5.034, 18.725], [0.845, 10.107, 19.096], [2.534, 2.102, 22.472], [4.236, 0.962, 20.764], [9.587, 2.22, 20.262], [2.532, 3.356, 24.055], [0.844, 0.928, 20.777], [7.874, 6.732, 17.386], [2.468, 2.299, 20.462], [6.034, 4.822, 22.662], [6.033, 7.347, 22.468], [6.124, 2.382, 20.322], [7.634, 6.252, 20.752], [0.771, 3.485, 20.776], [5.869, 3.768, 18.797], [7.784, 0.689, 22.953], [0.782, 5.941, 22.951], [4.736, 9.133, 15.264], [5.736, 6.185, 18.819], [7.782, 2.063, 24.422], [0.784, 0.692, 22.954], [0.573, 5.208, 17.079], [7.785, 5.938, 22.951], [9.536, 7.347, 22.469], [6.032, 8.604, 24.05], [2.534, 10.075, 22.663], [5.73, 1.026, 14.567], [10.158, 7.73, 15.651], [0.999, 2.402, 16.456], [5.902, 8.997, 18.769], [4.323, 4.48, 15.227], [1.114, 8.091, 16.826], [7.906, 2.15, 13.948], [2.801, 7.396, 16.395], [6.129, 2.233, 13.119], [5.284, 7.249, 13.264], [10.097, 3.753, 16.58], [3.572, 2.578, 15.263], [2.517, 3.579, 18.868], [3.964, 0.629, 16.87], [5.707, 3.817, 14.04], [3.955, 0.42, 14.973], [2.599, 6.073, 18.97], [1.138, 9.88, 16.878], [7.99, 8.688, 20.143], [4.266, 4.885, 19.193], [9.493, 5.704, 19.226], [9.833, 3.762, 14.651], [3.924, 4.241, 17.124], [5.175, 6.134, 15.711], [3.16, 5.512, 14.319], [4.019, 7.423, 14.83], [8.346, 7.979, 16.201]]}, "run_times": ["melt and quench of 2 cells with the learned potential PET-MAD, 64 runs (171 atoms): 3,088 to 7,959 s each on 4 vCPUs (AMD EPYC, Intel Xeon).", "r²SCAN relaxation, 128 runs (171 atoms): 127 to 1,144 s each on 16 vCPUs (AMD EPYC, Intel Xeon).", "HSE06 single point, 4 runs (171 atoms): 452 to 833 s each on 16 vCPUs (AMD EPYC, Intel Xeon)."]}